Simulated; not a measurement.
{"formula": "TiTa5C4", "space_group": "C2/m", "property": "electric field gradients and quadrupole couplings", "method": {"name": "r²SCAN", "program": "dft", "known_error": "In our tests on 74 crystals, 83 quadrupole couplings of various elements lay typically 10% from the measured ones, and within 25% four times in five, though small ones can be far off."}, "notes": ["The gradients are for atoms at rest. Vzz is the tensor's principal value of largest size. A coupling is the size of eQVzz/h, for the isotope's tabulated quadrupole moment Q (Stone, IAEA, INDC(NDS)-0833, 2021). A site's number counts its element's sites in the structure's order.", "Spin–orbit coupling is left out, which can move the gradients at and beside Ta. In our tests it moved some heavy elements' by next to nothing, and Bi's in Bi₂Se₃ by over half."], "caution": "Some of these results are doubtful; see the notes after them.", "structure": {"cell": {"a": 13.586, "b": 3.095, "c": 6.184, "beta": 103.61}, "sites": [["Ti", "2a", 0, 0, 0], ["Ta", "2c", 0, 0, 0.5], ["Ta", "4i", 0.3342, 0, 0.6731], ["Ta", "4i", 0.3355, 0, 0.1589], ["C", "4i", 0.1653, 0, 0.0838], ["C", "4i", 0.4973, 0, 0.7506]], "relaxed_in": "r²SCAN", "starting_structure": "a calculated one from the Alexandria database"}, "values": {"sites": {"Ti": {"Vzz_1e21_V_per_m2": 0.34, "asymmetry": 1.0, "isotope": "49Ti", "quadrupole_coupling_size_MHz": 2.03, "highest_NQR_line_MHz": 0.388}, "Ta1": {"Vzz_1e21_V_per_m2": 24.6, "asymmetry": 0.05, "isotope": "181Ta", "quadrupole_coupling_size_MHz": 1885, "highest_NQR_line_MHz": 404}, "Ta2": {"Vzz_1e21_V_per_m2": 6.75, "asymmetry": 0.93, "isotope": "181Ta", "quadrupole_coupling_size_MHz": 517, "highest_NQR_line_MHz": 100}, "Ta3": {"Vzz_1e21_V_per_m2": -6.88, "asymmetry": 0.33, "isotope": "181Ta", "quadrupole_coupling_size_MHz": 527, "highest_NQR_line_MHz": 112}, "C1": {"Vzz_1e21_V_per_m2": 0.9, "asymmetry": 0.24}, "C2": {"Vzz_1e21_V_per_m2": -0.37, "asymmetry": 0.93}}}, "ground_state": {"method": "r²SCAN", "program": "dft", "energy_above_hull_meV_per_atom": 77, "magnetic_order": "none"}, "notes_on_the_results": {"notes": ["At Ta1, Ta2, Ta3, C1 and C2, a coarser mesh of k-points may change the gradient by up to a quarter, or by 0.04 × 10²¹ V/m² where it is small.", "Where the asymmetry is near 1, Vzz's sign and axis say little."]}, "run_times": {"this_property": ["r²SCAN single point with electric field gradients, 2 runs (10 atoms): 15 s (1,617 k-points) and 29 s (3,159 k-points) on 16 vCPUs (AMD EPYC)."]}}